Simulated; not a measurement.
{"formula": "Cs2Ca(TeO3)2", "space_group": "R-3m", "property": "relaxed structure and formation energy", "method": {"name": "r²SCAN", "program": "dft", "known_error": "On oxides and halides in our tests, it missed measured formation enthalpies by 0.07 eV per atom and volumes by 1% on average. Its competing phases and elements may have used any of our builds. Put on one zero, their energies agreed within 0.13 meV per atom in nine of ten, but about one magnetic run in fifty ended in another state."}, "notes": ["A learned potential took the relaxation's first steps, and DFT finished it. No distortion of lower symmetry was looked for, except any that an order of spins or orbitals brings, so the crystal may be unstable against one.", "The values with spin–orbit coupling rest on a further run, with no atom moved. All the others leave it out.", "The hull is built from a list of measured and predicted phases of these elements, in the same method. Most of those were relaxed by a learned potential and then loosely by DFT, which in a few left the potential's cell as it was.", "The formation energy is relative to bcc Cs, fcc Ca, trigonal Te and O₂ molecules.", "Our list of phases has no other structure of this formula, so none was compared.", "The gap in r²SCAN is typically 20 to 30% too narrow, by our tests."], "structure": {"cell": {"a": 6.153, "c": 21.016}, "sites": [["Cs", "6c", 0, 0, 0.1907], ["Ca", "3a", 0, 0, 0], ["Te", "6c", 0, 0, 0.3669], ["O", "18h", 0.1581, 0.8419, 0.5951]], "relaxed_in": "r²SCAN", "before_relaxation": {"source": "a calculated one, made by putting other elements into a structure from the Materials Project or the Crystallography Open Database and relaxing it with the learned potential PET-OMat", "space_group": "R-3m", "cell": {"a": 6.234, "c": 21.459}, "sites": [["Cs", "6c", 0, 0, 0.1925], ["Ca", "3a", 0, 0, 0], ["Te", "6c", 0, 0, 0.3668], ["O", "18h", 0.1584, 0.8416, 0.5956]]}}, "values": {"formation_energy_eV_per_atom": -1.844, "energy_above_hull_meV_per_atom": 7, "cohesive_energy_eV_per_atom": 4.12, "band_gap_eV": 4.15, "gap_is_direct": false, "least_direct_gap_eV": 4.25, "density_g_per_cm3": 4.75, "volume_Å3_per_atom": 20.88, "magnetic_order": "none", "formation_energy_with_spin_orbit_eV_per_atom": -1.835, "band_gap_with_spin_orbit_eV": 4.13, "least_direct_gap_with_spin_orbit_eV": 4.25, "dimensions_of_bonding": 3, "is_polar": false, "nearest_neighbours_Å": {"Te–O": 1.87, "Ca–O": 2.4, "Cs–O": 3.12}, "neighbours": {"Cs": "9 O (3 at 3.12 and 6 at 3.42 Å), 3 Cs at 3.69 Å and 1 Te at 3.70 Å [3 more Te at 4.23 Å]", "Ca": "6 O at 2.40 Å [CaO₆ octahedron, angles 85 to 95°]", "Te": "3 O at 1.87 Å and 1 Cs at 3.70 Å", "O": "1 Te at 1.87 Å, 1 Ca at 2.40 Å and 3 Cs (1 at 3.12 and 2 at 3.42 Å)"}, "lowest_mixture_of_other_formulas": [{"formula": "Cs2TeO3", "space_group": "P-3", "share_of_atoms": 0.545, "formation_energy_eV_per_atom": -1.616, "structure_is_by_analogy": true}, {"formula": "CaTeO3", "space_group": "P4_3", "share_of_atoms": 0.455, "formation_energy_eV_per_atom": -2.134}], "energy_above_that_mixture_meV_per_atom": 7}, "notes_on_the_results": {"notes": ["Through its 6 O, Ca shares corners with 6 Te. Through its 3 O, Te shares corners with 3 Ca. That count leaves out Cs.", "No moments survive from a start with parallel spins.", "The band gap is indirect, from the zone-boundary point k = (0, 0, 1.5) to a point near k = (0.29, 0.29, 0). The least direct gap lies at a point near k = (0.29, 0.33, 0.67). Here k is in the reciprocal axes of the conventional cell."]}, "run_times": {"relaxation_and_ground_state": ["The learned potential PET-MAD, first guess at the structure, which DFT may not use (11 atoms): 12 s on 4 vCPUs (Intel Xeon).", "r²SCAN single point, 3 runs (11 atoms): from 4 s (25 k-points) to 18 s (50 k-points, spin-polarised) on 4 vCPUs, summing to 37 s.", "r²SCAN relaxation (11 atoms, 50 k-points, 5 steps): 17 s on 4 vCPUs (Intel Xeon).", "r²SCAN single point with band energies, 3 runs (11 atoms, 50 k-points): from 7 s (bands at 15 k-points) to 11 s (bands at 49 k-points) on 4 vCPUs (AMD EPYC), summing to 28 s.", "r²SCAN+SOC single point with band energies (11 atoms, 25 k-points, bands at 11 k-points): 9 s on 16 vCPUs (Intel Xeon).", "Together these used 8.7 vCPU-minutes."]}}